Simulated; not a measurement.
{"formula": "C13H9FN4O4", "space_group": "P-1", "property": "band gap", "method": {"name": "HSE06, without phonons or spin–orbit coupling, but for the values that name the coupling", "program": "dft", "known_error": ""}, "notes": ["Coordinates of k are in the reciprocal axes of the conventional cell."], "structure": {"cell": {"a": 7.025, "b": 8.008, "c": 11.445, "alpha": 86.27, "beta": 79.35, "gamma": 71.89}, "sites": [["C", "2i", 0.0125, 0.2461, 0.2401], ["C", "2i", 0.0098, 0.6966, 0.155], ["C", "2i", 0.0144, 0.6491, 0.6624], ["C", "2i", 0.033, 0.2088, 0.7377], ["C", "2i", 0.1383, 0.2912, 0.9102], ["C", "2i", 0.1484, 0.7362, 0.8202], ["C", "2i", 0.203, 0.528, 0.6278], ["C", "2i", 0.2341, 0.0922, 0.7055], ["C", "2i", 0.3362, 0.1807, 0.8732], ["C", "2i", 0.3354, 0.614, 0.7835], ["C", "2i", 0.3679, 0.5059, 0.6854], ["C", "2i", 0.3833, 0.0788, 0.7734], ["C", "2i", 0.4373, 0.6244, 0.3537], ["H", "2i", 0.108, 0.3409, 0.3853], ["H", "2i", 0.0854, 0.8367, 0.4042], ["H", "2i", 0.1056, 0.3646, 0.9913], ["H", "2i", 0.1282, 0.8187, 0.8958], ["H", "2i", 0.1588, 0.1511, 0.2103], ["H", "2i", 0.163, 0.6122, 0.127], ["H", "2i", 0.4159, 0.6994, 0.4341], ["H", "2i", 0.4603, 0.6011, 0.8297], ["H", "2i", 0.4655, 1.0089, 0.255], ["O", "2i", 0.1737, 0.0053, 0.5318], ["O", "2i", 0.3366, 0.9257, 0.0888], ["O", "2i", 0.448, 0.286, 0.02], ["O", "2i", 0.4624, 0.8719, 0.5867], ["N", "2i", 0.1153, 0.7665, 0.328], ["N", "2i", 0.2947, 0.9832, 0.6022], ["N", "2i", 0.2973, 0.6475, 0.2905], ["N", "2i", 0.4924, 0.1798, 0.9389], ["F", "2i", 0.2281, 0.4234, 0.5345]], "relaxed_in": "r²SCAN+rVV10", "starting_structure": "a measured one from the Crystallography Open Database"}, "values": {"band_gap_eV": 2.4, "gap_type": "direct", "valence_top_at": "zone-boundary point k = (0.5, 0.5, 0)", "conduction_bottom_at": "zone-boundary point k = (0.5, 0.5, 0)", "least_direct_gap_eV": 2.4, "band_gap_with_spin_orbit_eV": 2.4}, "ground_state": {"method": "r²SCAN+rVV10", "program": "dft", "energy_above_hull_meV_per_atom": 477, "band_gap_eV": 1.71, "magnetic_order": "none"}, "notes_on_the_results": {"notes": ["Spin–orbit coupling doesn't change the gap in r²SCAN on this structure, and so is taken not to change HSE06's.", "The remaining notes are on the crystal's structure and ground state.", "Its volume ends 6% smaller than in the measured structure from which it began. The calculation leaves out thermal and zero-point expansion."]}, "run_times": {"this_property": ["HSE06 single point with band energies (62 atoms, 18 k-points, bands at 6 k-points): 21 s on 32 vCPUs (AMD EPYC).", "r²SCAN single point, 2 runs (62 atoms): 8 s (18 k-points) and 13 s (80 k-points) on 16 vCPUs.", "r²SCAN single point with band energies, 3 runs (62 atoms, 18 k-points): from 15 s (bands at 24 k-points) to 1.7 min (bands at 95 k-points) on 16 vCPUs (Intel Xeon), summing to 2.4 min.", "r²SCAN+SOC single point with band energies (62 atoms, 18 k-points, with a search for the band edges over many further k-points): 38 s on 16 vCPUs (Intel Xeon).", "Together these used 66 vCPU-minutes.", "Of these, the runs added for a study of the band edges with spin–orbit coupling (methods run: r²SCAN, r²SCAN+SOC) used 54 vCPU-minutes.", "A calculation may also rest on runs that weren't added for it."]}}